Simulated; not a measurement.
{"formula": "Ag3Au12Al", "space_group": "P4/mmm", "property": "Mössbauer parameters", "of": {"nucleus": "197Au"}, "method": {"name": "r²SCAN", "program": "dft", "known_error": "Those of linear gold(I) were 11 to 38% too small, and those of square-planar gold(III) up to 1.9 mm/s off, most of all where the measured one is near zero."}, "notes": ["Spin–orbit coupling is left out, which can move the gradients at and beside Au. In our tests it moved some heavy elements' by next to nothing, and Bi's in Bi₂Se₃ by over half."], "caution": "Some of these results are doubtful; see the notes after them.", "structure": {"cell": {"a": 4.113, "c": 16.315}, "sites": [["Ag", "1a", 0, 0, 0], ["Ag", "2g", 0, 0, 0.2515], ["Au", "1c", 0.5, 0.5, 0], ["Au", "1d", 0.5, 0.5, 0.5], ["Au", "2h", 0.5, 0.5, 0.2522], ["Au", "4i", 0, 0.5, 0.1259], ["Au", "4i", 0, 0.5, 0.38], ["Al", "1b", 0, 0, 0.5]], "relaxed_in": "r²SCAN", "starting_structure": "a calculated one from the Alexandria database"}, "values": {"sites": {"Au1": {"isomer_shift_mm_per_s": null, "quadrupole_splitting_mm_per_s": -0.38, "Vzz_1e21_V_per_m2": -3.59, "asymmetry": 0, "Vzz_axis": "along c"}, "Au2": {"isomer_shift_mm_per_s": null, "quadrupole_splitting_mm_per_s": -0.99, "Vzz_1e21_V_per_m2": -9.31, "asymmetry": 0, "Vzz_axis": "along c"}, "Au3": {"isomer_shift_mm_per_s": null, "quadrupole_splitting_mm_per_s": -0.35, "Vzz_1e21_V_per_m2": -3.27, "asymmetry": 0, "Vzz_axis": "along c"}, "Au4": {"isomer_shift_mm_per_s": null, "quadrupole_splitting_mm_per_s": -0.43, "Vzz_1e21_V_per_m2": -4.08, "asymmetry": 0.12, "Vzz_axis": "at right angles to c"}, "Au5": {"isomer_shift_mm_per_s": null, "quadrupole_splitting_mm_per_s": -0.73, "Vzz_1e21_V_per_m2": -6.83, "asymmetry": 0.27, "Vzz_axis": "at right angles to c"}}}, "ground_state": {"method": "r²SCAN", "program": "dft", "energy_above_hull_meV_per_atom": 19, "magnetic_order": "none"}, "notes_on_the_results": {"notes": ["The parameters are for atoms at rest. Velocities are for the γ ray of 77.3 keV. The splitting has the sign of eQVzz, for the ground level's tabulated quadrupole moment Q of +547 mb (Stone, IAEA, INDC(NDS)-0833, 2021). A site's number counts its element's sites in the structure's order.", "At Au1 the isomer shift comes out as −0.13 mm/s.", "At Au1, a coarser mesh of k-points changes the quadrupole splitting by 0.03 mm/s.", "At Au2 the isomer shift comes out as +0.31 mm/s.", "At Au3 the isomer shift comes out as −0.22 mm/s.", "At Au4 the isomer shift comes out as −0.15 mm/s.", "At Au4, a coarser mesh of k-points changes the quadrupole splitting by 0.04 mm/s.", "At Au5 the isomer shift comes out as +0.18 mm/s.", "By Löwdin's projections in the DFT code, Au2's d orbitals hold 9.70 electrons, and dxy + dx²−y² − (dxz + dyz)/2 − dz² is −0.03, with z along the axis of Vzz; Au4's d orbitals hold 9.78 electrons, and dxy + dx²−y² − (dxz + dyz)/2 − dz² is +0.01, with z along the axis of Vzz; Au5's d orbitals hold 9.73 electrons, and dxy + dx²−y² − (dxz + dyz)/2 − dz² is −0.02, with z along the axis of Vzz. These counts move charge from anions to cations, so they compare only between sites with like neighbours, and to about 0.03 electron. A positive imbalance makes Vzz more positive, but uneven p orbitals, which aren't counted, often outweigh it.", "The isomer shift is against a source in Pt, from the density at the nucleus by a straight line that is fitted to the measured shifts of 12 sites. It misses those by nearly a fifth of their range, so the shift isn't given as a value."]}, "run_times": {"this_property": ["r²SCAN single point with electric field gradients (16 atoms, 676 k-points): 2.4 min on 4 vCPUs (Intel Xeon).", "r²SCAN single point with electric field gradients on a coarser k-mesh as a check (16 atoms, 324 k-points): 42 s on 4 vCPUs (Intel Xeon).", "r²SCAN single point (16 atoms, 768 k-points): 33 s on 16 vCPUs (Intel Xeon).", "Together these used 21 vCPU-minutes."]}}